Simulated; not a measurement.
{"formula": "SrGdCuTe3", "space_group": "Cmcm", "property": "electric field gradients and quadrupole couplings", "method": {"name": "r²SCAN+rVV10", "program": "dft", "known_error": "In our tests on 74 crystals, none a known magnet or with a U, 83 quadrupole couplings lay typically 10% from the measured ones, but small ones can be far off, and in four salts with nearly degenerate d orbitals Fe's Mössbauer splittings were mostly 1.6 to 3 times too large."}, "notes": ["The gradients are for atoms at rest. Vzz is the tensor's principal value of largest size. A coupling is the size of eQVzz/h, for the isotope's tabulated quadrupole moment Q (Stone, IAEA, INDC(NDS)-0833, 2021). A site's number counts its element's sites in the structure's order.", "Spin–orbit coupling is left out, which can move the gradients at and beside Gd and Te. In our tests it moved some heavy elements' by next to nothing, and Bi's in Bi₂Se₃ by over half.", "The gradient at Gd is less sure than the known error says: in our tests on three metals, Gd's was 0.4 to 1.6 times the measured one.", "The gradients are those of the magnetic state, whose order, uneven filling of the orbitals or slight distortion can give a site a gradient or an asymmetry that the structure's symmetry forbids. Where it makes a site's atoms differ, the largest is given. An NQR line leaves out the hyperfine field of that order, which would split it.", "The remaining notes are on the crystal's structure and ground state.", "Without spin–orbit coupling, a narrow gap in r²SCAN+rVV10 of a compound of Sb, Te, Hg or Tl can be too wide as well as too narrow.", "With spin–orbit coupling a gap in r²SCAN+rVV10 is usually too narrow, so it needn't be nearer the real one than the gap without.", "r²SCAN+rVV10 can choose the wrong magnetic order, or give one to a crystal that really has none."], "caution": "Some of these results are doubtful; see the notes after them.", "values": {"sites": {"Sr": {"Vzz_1e21_V_per_m2": -2.55, "asymmetry": 0.42, "isotope": "87Sr", "quadrupole_coupling_size_MHz": 18.8, "highest_NQR_line_MHz": 3.09}, "Gd": {"Vzz_1e21_V_per_m2": -1.07, "asymmetry": 0.48, "isotope": "155Gd", "quadrupole_coupling_size_MHz": 32.8, "highest_NQR_line_MHz": 17.0}, "Cu": {"Vzz_1e21_V_per_m2": 0.66, "asymmetry": 0.95, "Vzz_axis": "along a", "isotope": "63Cu", "quadrupole_coupling_size_MHz": 3.5, "highest_NQR_line_MHz": 1.99}, "Te1": {"Vzz_1e21_V_per_m2": -12.0, "asymmetry": 0.71}, "Te2": {"Vzz_1e21_V_per_m2": 13.0, "asymmetry": 0.0}}}, "structure": {"cell": {"a": 4.342, "b": 14.437, "c": 11.381}, "sites": [["Sr", "4c", 0, 0.2465, 0.25], ["Gd", "4a", 0, 0, 0], ["Cu", "4c", 0, 0.5293, 0.25], ["Te", "4c", 0, 0.9213, 0.25], ["Te", "8f", 0, 0.3582, 0.5681]], "relaxed_in": "r²SCAN+rVV10", "starting_structure": "a calculated one from the Alexandria database"}, "ground_state": {"method": "r²SCAN+rVV10", "program": "dft", "energy_above_hull_meV_per_atom": 0, "magnetic_order": "antiferromagnetic", "kind_of_order_is_decided_in_this_method": false}, "notes_on_the_results": {"notes": ["By Löwdin's projections, Cu's d orbitals hold 9.83 electrons, and dxy + dx²−y² − (dxz + dyz)/2 − dz² is −0.01, with z along the axis of Vzz. These counts move charge from anions to cations, so they compare only between sites with like neighbours, and to about 0.03 electron. A positive imbalance makes Vzz more positive, but uneven p orbitals, which aren't counted, often outweigh it.", "Where the asymmetry is near 1, Vzz's sign and axis say little.", "The remaining notes are on the crystal's structure and ground state.", "The magnetic order is undecided, since the lowest states are too close to rank with confidence.", "The gap depends on the order: in r²SCAN+rVV10 and on the same k-points, another state, with a net moment of 7.0 μB per formula unit, has a gap that is 0.24 eV narrower."]}, "run_times": {"this_property": ["r²SCAN+rVV10 single point with electric field gradients (12 atoms, 120 k-points, spin-polarised): 47 s on 16 vCPUs (AMD EPYC).", "r²SCAN+rVV10 single point (12 atoms, 120 k-points, spin-polarised): 51 s on 16 vCPUs (AMD EPYC).", "Together these used 26 vCPU-minutes."]}}